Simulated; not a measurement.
{"formula": "CaB6", "space_group": "Pm-3m", "property": "plasma frequency and Fermi velocity", "method": {"name": "r²SCAN", "program": "The DFT code and BoltzTraP2 26.3.1", "known_error": "In our tests on 28 metals, its plasma frequencies missed the measured ones by 13% in the median and were mostly too high, most of all in the magnets Fe and FeSn, at 1.7 and 2.6 times the measured."}, "caution": "Some of these results are doubtful; see the notes after them.", "structure": {"cell": {"a": 4.137}, "sites": [["Ca", "1a", 0, 0, 0], ["B", "6f", 0.202, 0.5, 0.5]], "relaxed_in": "r²SCAN", "starting_structure": "a measured one from the Crystallography Open Database"}, "values": {"plasma_frequency_eV": null, "rms_fermi_velocity_1e5_m_per_s": null, "resistivity_times_mean_free_path_1e-16_ohm_m2": null}, "measured": ["The measured band gap is 1.15 eV, at 20 to 30 K, by angle-resolved photoemission and x-ray spectra, on a single crystal, taken here to be of the form with space group Pm-3m (Denlinger et al., arXiv:cond-mat/0107429, 2001).", "A measured gap includes the effects of vibrations and of spin–orbit coupling, which usually narrow it, and an optical one is lower again by the exciton's binding. Where the gap is indirect, a value that isn't said to be direct or indirect may be the lowest direct gap."], "ground_state": {"method": "r²SCAN", "program": "dft", "energy_above_hull_meV_per_atom": 0, "magnetic_order": "none"}, "notes_on_the_results": {"notes": ["A gap has been measured in this crystal, though the bands that are used here have none. So it may really be no metal, and the results hold only for the calculated state.", "BoltzTraP2 interpolated the bands from 1632 irreducible k-points. The sums over the Fermi surface are at 300 K, without spin–orbit coupling. The plasma frequency is Drude's, unscreened. All electrons are taken to have one mean free path λ, which isn't calculated. Correlations that make electrons heavier are left out. The figures below failed a check, so they are only a guide, and aren't given as values.", "The plasma frequency is 0.52 eV in all directions. The root-mean-square velocity is 2.65 × 10⁵ m/s.", "The resistivity times λ is 545 × 10⁻¹⁶ Ω m² in all directions.", "With under 0.02 states per eV and atom at the Fermi level the sums are unsure, since the k-meshes may miss or misjudge such small pockets of carriers. The valence and conduction bands overlap by next to nothing, if at all, so the number of carriers depends strongly on the temperature.", "These figures aren't settled: between the two densest k-meshes that were used, the plasma frequency differs by 7%.", "These figures fail our check of the slopes at some points, where the interpolated ones are about 8% too shallow.", "The remaining notes are on the crystal's structure and ground state.", "The ground state's bands, in r²SCAN, touch or overlap only slightly, and that functional can close a real gap."]}, "run_times": {"this_property": ["r²SCAN single point with band energies, 7 runs (7 atoms, 686 k-points): from 2 s (bands at 56 k-points) to 10 s (bands at 320 k-points) on 4 vCPUs, summing to 33 s.", "r²SCAN single point with band energies, 2 runs (7 atoms, 686 k-points): 4 s (bands at 650 k-points) and 23 s (bands at 1,632 k-points) on 16 vCPUs.", "BoltzTraP2, band interpolation and Boltzmann transport, 5 runs (7 atoms, 4 bands): from 4 s (110 irreducible k-points) to 31 s (1,632 irreducible k-points) on 4 vCPUs, summing to 56 s.", "Together these used 13 vCPU-minutes."]}}